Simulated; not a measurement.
{"formula": "Y6CoZn5", "space_group": "Immm", "property": "relaxed structure and formation energy", "method": {"name": "r²SCAN", "program": "dft", "known_error": "On magnetic metals in our tests, it missed measured formation enthalpies by 0.08 eV per atom and volumes by 2% on average. Its competing phases and elements may have used any of our builds. Put on one zero, their energies agreed within 0.13 meV per atom in nine of ten, but about one magnetic run in fifty ended in another state."}, "notes": ["A learned potential took the relaxation's first steps, and DFT finished it. No distortion of lower symmetry was looked for, except any that an order of spins or orbitals brings, so the crystal may be unstable against one.", "The hull is built from a list of measured and predicted phases of these elements, in the same method. Most of those were relaxed by a learned potential and then loosely by DFT, which in a few left the potential's cell as it was.", "In our tests the cohesive energies of 22 transition metals missed by 0.4 eV per atom on average, and a compound carries its elements' errors in proportion.", "The states at the Fermi level are averaged over about 0.1 eV.", "A label such as Y1 counts that element's sites, in the structure's order.", "The formation energy is relative to hcp Y (ferromagnetic in r²SCAN, unlike the real metal; the moments lower that metal by about 40 meV per Y atom), ferromagnetic fcc Co (lower in r²SCAN than its usual form) and hcp Zn.", "Our list of phases has no other structure of this formula, so none was compared.", "r²SCAN puts the magnetic metals Cr, Fe and Co too low in energy beside many of their compounds, so one that has been made can seem unstable, most of all where that element is among its competing phases. In our tests, the formation energies of CoSb, Co₂P, Zr₂Co, HfCo₂, FeGe, FeSi and Cr₃Si lay about 0.1 to 0.2 eV per atom above measured ones, but those of Pt's alloys with Cr or Fe (CrPt₃, FePt, FePt₃ and Fe₃Pt) lay about as far below.", "r²SCAN can give a metal moments that are too large, or that the real one lacks, and can choose the wrong order."], "values": {"formation_energy_eV_per_atom": -0.342, "energy_above_hull_meV_per_atom": 1, "cohesive_energy_eV_per_atom": 3.41, "band_gap_eV": 0.0, "states_at_fermi_level_per_eV_per_atom": 0.7, "unenhanced_sommerfeld_coefficient_mJ_per_K2_per_mol_of_atoms": 1.65, "density_g_per_cm3": 5.75, "volume_Å3_per_atom": 22.11, "magnetic_order": "ferrimagnetic", "kind_of_order_is_decided_in_this_method": true, "net_moment_μB_per_formula_unit": 0.05, "dimensions_of_bonding": 3, "is_polar": false, "nearest_neighbours_Å": {"Y–Co": 3.0, "Y–Zn": 3.04}, "neighbours": {"Y1": "2 Co at 3.03 Å, 6 Zn (2 at 3.06 and 4 at 3.10 Å) and 6 Y (1 at 3.42, 4 at 3.49 and 1 at 3.67 Å)", "Y2": "1 Co at 3.00 Å, 7 Zn at 3.04 to 3.09 Å and 6 Y (1 at 3.48, 2 at 3.49 and 3 at 3.61 Å)", "Co": "8 Y (4 at 3.00 and 4 at 3.03 Å) [cube]", "Zn1": "8 Y (4 at 3.04 and 4 at 3.10 Å)", "Zn2": "8 Y (4 at 3.05, 2 at 3.06 and 2 at 3.09 Å)", "Zn3": "8 Y (6 at 3.08 and 2 at 3.10 Å)"}, "shortest_distances_of_other_pairs_Å": {"Zn–Zn": 3.5, "Co–Zn": 3.54}, "lowest_mixture_of_other_formulas": [{"formula": "Y4CoZn3", "space_group": "P4/mmm", "share_of_atoms": 0.667, "formation_energy_eV_per_atom": -0.322, "structure_is_from": "Alexandria"}, {"formula": "YZn", "space_group": "Pm-3m", "share_of_atoms": 0.333, "formation_energy_eV_per_atom": -0.385, "structure_is_from": "the Materials Project"}], "energy_above_that_mixture_meV_per_atom": 1}, "structure": {"cell": {"a": 4.998, "b": 7.089, "c": 14.979}, "sites": [["Y", "4g", 0, 0.2415, 0], ["Y", "8l", 0, 0.2546, 0.337], ["Co", "2b", 0, 0.5, 0.5], ["Zn", "2c", 0.5, 0.5, 0], ["Zn", "4i", 0, 0, 0.1691], ["Zn", "4j", 0.5, 0, 0.3331]], "relaxed_in": "r²SCAN", "before_relaxation": {"source": "a calculated one from the Alexandria database", "space_group": "Immm", "cell": {"a": 4.998, "b": 7.11, "c": 14.946}, "sites": [["Y", "4g", 0, 0.2366, 0], ["Y", "8l", 0, 0.2579, 0.3395], ["Co", "2b", 0, 0.5, 0.5], ["Zn", "2c", 0.5, 0.5, 0], ["Zn", "4i", 0, 0, 0.1756], ["Zn", "4j", 0.5, 0, 0.3319]]}}, "notes_on_the_results": {"notes": ["The relaxed crystal is itself among the listed phases, one from Alexandria."]}, "run_times": {"relaxation_and_ground_state": ["The learned potential PET-OMat, first guess at the structure, which DFT may not use (12 atoms): 8 s on 4 vCPUs (AMD EPYC).", "r²SCAN single point, 2 runs (12 atoms): 14 s (200 k-points, light settings) and 19 s (48 k-points, spin-polarised) on 4 vCPUs (AMD EPYC).", "r²SCAN single point, 14 runs (spin-polarised): from 12 s (12 atoms, 200 k-points, light settings) to 1.9 min (48 atoms, 120 k-points) on 16 vCPUs (AMD EPYC), summing to 8.1 min.", "r²SCAN relaxation, 2 runs (spin-polarised): 23 s (12 atoms, 144 k-points, 5 steps) and 66 s (24 atoms, 100 k-points, 4 steps) on 16 vCPUs (AMD EPYC).", "r²SCAN single point with band energies (12 atoms, 480 k-points, bands at 162 k-points, spin-polarised): 52 s on 16 vCPUs (AMD EPYC).", "Together these used 2.8 vCPU-hours."]}}